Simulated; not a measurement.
{"formula": "YMnB", "space_group": "P4/nmm", "property": "optical response and colour of a metal", "method": {"name": "r²SCAN+rVV10", "program": "dft", "known_error": "In our tests on 21 metals, its reflectance near 633 nm missed the measured one by 4 percentage points in the median, but by 19 to 28 in copper, TiN and AuAl₂, and in an earlier test by 38 in VN."}, "notes": ["The spectrum is that of independent particles, without local fields or spin–orbit coupling. The free electrons' damping isn't calculated, but taken as 0.1 eV. The transitions between bands are smeared by 0.1 eV, and their lifetimes, which would smooth peaks and dips, are left out.", "A reflectance is a flat surface's at normal incidence, and the colour is that of its mirror reflection in daylight. They and ε are means over polarisations. The film is free-standing and has that mean ε, and the sunlight is AM1.5G. The sphere is far smaller than the wavelength, and a value for a range is a mean over photon energy.", "These are the figures of the magnetic order that is given, and can change much with that order. The plasma energy and colour can be far off if the moments are false. Local fields would change ε most for light polarised perpendicular to its layers.", "The lowest plasmon is taken as the first energy at which ε₁ rises through zero with an ε₂ under 2, or under 5 if that zero is sharp. The strongest peak of energy loss can lie far higher. Over 8 eV ε₁ often grazes zero, so the plasmon can be many eV wide, and another zero could have counted. Its energy hasn't been tested against measurement.", "The remaining notes are on the crystal's structure and ground state.", "r²SCAN+rVV10 can give a metal moments that are too large, or that the real one lacks, and can choose the wrong order."], "structure": {"origin_choice": 2, "cell": {"a": 3.537, "c": 7.945}, "sites": [["Y", "2c", 0.25, 0.25, 0.3067], ["Mn", "2a", 0.75, 0.25, 0], ["B", "2c", 0.25, 0.25, 0.8546]], "relaxed_in": "r²SCAN+rVV10", "starting_structure": "a calculated one, made by putting other elements into a structure from the Materials Project or the Crystallography Open Database and relaxing it with the learned potential PET-OMat"}, "values": {"unscreened_plasma_energy_of_free_electrons_eV": 3.59, "least_unscreened_plasma_energy_over_polarisations_eV": 3.33, "polarisation_of_plasmon_and_onset": "across c", "lowest_plasmon_eV": 14.17, "interband_onset_eV": null, "reflectance_percent": {"450 nm": 37, "550 nm": 41, "633 nm": 46, "650 nm": 47}, "permittivity_at_633_nm": {"ε1": 1.1, "ε2": 13}, "interband_ε2": {"0.5 eV": 26, "0.75 eV": 26, "1 eV": 25, "1.25 eV": 21, "1.5 eV": 16, "2 eV": 13, "3 eV": 11, "5 eV": 6.8}, "colour_CIELAB": {"L*": 71, "a*": 4, "b*": 5, "C*": 7}, "sunlight_absorbed_by_an_opaque_piece_percent": 50, "daylight_through_a_10_nm_film_percent": 38, "width_of_hyperbolic_range_eV": 0.0, "absorption_of_a_small_sphere_in_water_um2_per_um3": {"400 to 700 nm": 20, "700 to 1350 nm": 7.3}, "mean_interband_ε2_from_800_to_2500_nm": 24}, "ground_state": {"method": "r²SCAN+rVV10", "program": "dft", "energy_above_hull_meV_per_atom": 53, "magnetic_order": "ferromagnetic"}, "notes_on_the_results": {"notes": ["The free electrons' plasma energy is 3.59 eV (3.7 across c and 3.3 along c). The plasmon is given for light polarised across c, where the crystal conducts best. That polarisation's ε₁ first rises through zero at 1.04 eV, but with an ε₂ of 22 that is too damped to count as a plasmon. The lowest zero that is sharp, or has little loss, is the plasmon at 14.17 eV.", "For light polarised across c, the ε₂ of the transitions between bands is already over 1 at 0.3 eV, the lowest energy that is looked at, so no onset is given. A clear window, in which it stays under 1 just above the plasmon, is looked for only where the plasmon lies under 5 eV.", "At 633 nm, by axis, ε is 2.5 + 16i across c and −1.9 + 6.9i along c. Depending on the polarisation, it reflects 47% across c and 43% along c, a contrast of 4 points.", "The absorption of a small sphere of it in water has no strong, clear peak between 0.5 and 5 eV, but rises to 73 μm² per μm³ by 5 eV. The sphere's plasmon needs ε₁ near −3.5 and a small ε₂.", "From 4.10 eV to 5.89 eV, ε₁ is negative for one polarisation and positive for another, and that is the widest of several such stretches. But to count as hyperbolic it has to be larger in size than ε₂ in both, and no such range is 0.05 eV wide. Within that stretch it comes nearest at 4.76 eV, where ε is −2.8 + 6.9i across c and 2.7 + 9.8i along c."]}, "run_times": {"this_property": ["r²SCAN+rVV10 single point with independent-particle optics (6 atoms, 968 k-points, 484-point k-mesh for the optics, 83 bands, k·p interpolation between the k-points, spin-polarised): 68 s on 4 vCPUs (AMD EPYC)."]}}